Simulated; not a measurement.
{"formula": "AgGaSiSe4", "space_group": "I-4", "property": "point defect", "of": {"defect": "Ag vacancy"}, "method": {"name": "DD-RSH-CAM supercell at one k-point, with the atoms held where r²SCAN+rVV10 left them after a search in PBEsol, and corrected for its size", "program": "VASP 6.6.1, with our DFT code for the band gap and the permittivities, and pydefect 0.10.1 for the correction"}, "notes": ["Charges from +1 to −1 were calculated, in a supercell of 56 atoms whose images lie 11.5 Å apart. There, at one mean-value k-point, away from Γ, VASP relaxed eight defect structures with PBEsol, and then, with r²SCAN+rVV10, the best at each charge that the defect held. A relaxation stops, often at its first step in the second functional, once it is predicted to gain under 4 meV more in the first or 8 meV in the second, and that gain is counted. One that runs out of steps may have up to 50 meV left. The size correction (after Kumagai and Oba) uses a static permittivity of 9.3 to 10.0 by axis.", "VASP then ran DD-RSH-CAM on four of the defect's structures and on the perfect cell, with the atoms held. Those are the states that were stable in r²SCAN or might become so, and the hybrid hasn't tested any other charge. The valence-band top is the perfect cell's highest level, moved by r²SCAN's step from its k-point to the true top, and the gap of 3.1 eV is DD-RSH-CAM's by our DFT code. DD-RSH-CAM's share of exact exchange falls from 100% at short range to 14% at long range, which is the inverse of the crystal's electronic permittivity, and is half way between at 0.4 Å.", "The remaining notes are on the crystal's structure and ground state.", "r²SCAN+rVV10 puts Cu's and Ag's filled d levels too high, so such a compound's gap is typically 0.6 to 1.1 eV too narrow, and can close."], "values": {"host_band_gap_eV": 3.09, "stable_charges": [1, -1], "further_charges_may_be_stable": true, "transition_levels": [{"charges": "+1/-1", "above_valence_band_eV": 0.34, "below_conduction_band_eV": 2.76}]}, "structure": {"cell": {"a": 5.749, "c": 10.253}, "sites": [["Ag", "2a", 0, 0, 0], ["Ga", "2c", 0, 0.5, 0.25], ["Si", "2b", 0, 0, 0.5], ["Se", "8g", 0.2146, 0.2336, 0.6346]], "relaxed_in": "r²SCAN+rVV10", "starting_structure": "a guess, made by putting other elements into a structure that a learned potential had relaxed, and scaling its cell"}, "ground_state": {"method": "r²SCAN+rVV10", "program": "our DFT code", "energy_above_hull_meV_per_atom": 0, "magnetic_order": "none"}, "notes_on_the_results": {"notes": ["As the Fermi level rises through the gap, the defect's charge goes from +1 to −1. (+1/−1) lies 0.34 eV above the valence-band top and 2.76 eV below the conduction-band bottom. It takes more than one electron at once, but there the charge 0 lies 0.07 eV higher, so near that a negative U isn't shown.", "Counting from the valence-band top, the study from r²SCAN+rVV10's energies, in HSE06's gap of 2.6 eV, has (0/−1) shallow, about 0.14 eV from the valence-band top by a hydrogen-like model.", "At a charge of −1, its 4 nearest Se (at first 2.63 Å away) move about 0.2 Å inwards. At a charge of +1, its 4 nearest Se (at first 2.63 Å away) move by 0.1 to 0.6 Å inwards, and two Se have formed a bond of 2.41 Å.", "These further numbers aren't settled. Another state at a charge of 0 isn't counted, since some of the charge is in a band. If it is counted, then by DD-RSH-CAM's own states, at +1, 0 and −1, (+1/0) lies 0.33 eV above the valence-band top, and (0/−1) lies 0.34 eV above the valence-band top. The energy of so spread a hole depends on the cell. At its one k-point, the perfect crystal's highest filled level lies 0.07 eV below the valence-band top, and the hole gains up to 0.24 eV by exchange with itself."], "on_the_method": {"known_error": "This sort of defect wasn't checked systematically, but donors' levels deeper than 0.1 eV were 0.4 eV from measured ones on average, and anion vacancies' 0.2 eV."}}, "run_times": {"this_property": ["Our DFT code, r²SCAN DFPT permittivity and Born charges with their ground state (7 atoms, 5×5×5 k-mesh, further k-points of its own for the field's response): 17 s on 16 vCPUs (AMD EPYC).", "Our DFT code, RPA@r²SCAN dielectric matrix at one q-point with its ground state (7 atoms, 4 k-points, 707 empty bands, 150 eV screening cutoff): 12 s on 16 vCPUs (Intel Xeon).", "Our DFT code, DD-RSH-CAM single point (7 atoms, 4×4×4 k-mesh): 19 s on 16 vCPUs (AMD EPYC).", "Our DFT code, DD-RSH-CAM's screened stand-in single point with band energies (7 atoms, 4×4×4 k-mesh, bands at 3 k-points): 34 s on 16 vCPUs (AMD EPYC).", "Our DFT code, r²SCAN single point, 2 runs (7 atoms): 9 s (4×4×4 k-mesh) and 13 s (245 k-points) on 4 vCPUs (AMD EPYC).", "Our DFT code, r²SCAN single point with band energies, 2 runs (7 atoms, 4×4×4 k-mesh): 8 s (bands at 13 k-points) and 14 s (bands at 63 k-points) on 4 vCPUs (AMD EPYC).", "Our DFT code, HSE06 single point with band energies (7 atoms, 4×4×4 k-mesh, bands at 3 k-points): 2.2 min on 16 vCPUs (Intel Xeon).", "Our DFT code, r²SCAN single point with band energies (7 atoms, 5×5×5 k-mesh, bands at 4 k-points): 14 s on 4 vCPUs (Intel Xeon).", "Our DFT code, r²SCAN DFPT Γ-point phonons, permittivity and Born charges with their ground state (7 atoms, 5×5×5 k-mesh, further k-points of its own for the field's response): 51 s on 16 vCPUs (Intel Xeon).", "pydefect, finite-size charge corrections, 12 runs: 2 to 3 s each on 4 vCPUs, summing to 27 s.", "Its runs, timed or not, include those on the perfect crystal, and the semilocal search for the defect's structures."]}}